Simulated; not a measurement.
{"formula": "Ti2Ni2Ir2GaAl", "space_group": "P-4m2", "property": "orbital make-up of the electronic states", "method": {"name": "r²SCAN, with Löwdin's projections of the states", "program": "our DFT code", "known_error": "In our tests on 61 crystals, our DFT code and VASP agreed within 0.05 eV on a centre and 1 point on a share nine times in ten, but another choice of orbitals often changes a share by 10 to 60% of itself, and typically moves a centre by 0.1 eV, or by 0.3 for an early metal's d and 0.7 for a metal's p."}, "notes": ["Our DFT code projects the states on free atoms' orbitals, made orthogonal by Löwdin's method, and our own script averages over energy, so counts and shares are approximate.", "A shell's centre is the mean energy of the middle 80% of its filled states, over all its element's atoms, and its marks are the means around their 10% and 90% points. Its count includes its share of the bonds, so a formally empty shell has one too.", "Energies are from the Fermi level, and states are counted down to −12 eV, or −17 for Ti 3d, Ga 4s, Ga 4p and Al 3p. A shell may have gaps between its marks, so its centre is a mean and needn't be a level. Weight in a distant band can pull a mark far out, and the centre too.", "Densities of states are of both spins, and are converged to about 5%, except beside narrow peaks and in dips. Those at the Fermi level are averaged over about 0.1 eV, so beside a steep edge they take in its tail.", "The rest of the states lies in shells that aren't named, such as most elements' outer s, or in no orbital, as between the atoms. Most metals' empty p shells aren't projected on, so their neighbours' counts and shares take in part of that weight.", "These states are calculated without spin–orbit coupling, which would split Ir 5d."], "caution": "The crystal's structure or ground state is in some doubt; see the notes after the results.", "structure": {"cell": {"a": 3.921, "c": 7.002}, "sites": [["Ti", "1a", 0, 0, 0], ["Ti", "1c", 0.5, 0.5, 0.5], ["Ni", "2g", 0, 0.5, 0.2487], ["Ir", "2g", 0, 0.5, 0.7465], ["Ga", "1b", 0.5, 0.5, 0], ["Al", "1d", 0, 0, 0.5]], "relaxed_in": "r²SCAN", "starting_structure": "a calculated one from the Open Quantum Materials Database"}, "values": {"filled_shells": {"Ti 3d": {"electrons_per_atom": 2.9, "centre_eV": -2.82, "lower_mark_eV": -5.7, "upper_mark_eV": -0.6}, "Ni 3d": {"electrons_per_atom": 8.8, "centre_eV": -2.37, "lower_mark_eV": -4.1, "upper_mark_eV": -1.4}, "Ir 5d": {"electrons_per_atom": 8.0, "centre_eV": -3.64, "lower_mark_eV": -5.5, "upper_mark_eV": -1.7}, "Ga 4s": {"electrons_per_atom": 1.2, "centre_eV": -7.91, "lower_mark_eV": -9.8, "upper_mark_eV": -2.8}, "Ga 4p": {"electrons_per_atom": 2.6, "centre_eV": -4.13, "lower_mark_eV": -6.8, "upper_mark_eV": -1.0}, "Al 3p": {"electrons_per_atom": 2.5, "centre_eV": -4.1, "lower_mark_eV": -6.7, "upper_mark_eV": -1.0}}, "states_at_the_fermi_level_per_eV_per_atom": 0.34, "mean_states_per_eV_per_atom_in_ranges_from_the_fermi_level": {"−1.5 to 0 eV": 0.46, "−0.3 to 0 eV": 0.37, "0 to 0.3 eV": 0.5, "0 to 1.5 eV": 0.73}, "shares_at_the_fermi_level_percent": {"Ni 3d": 34, "Ti 3d": 34, "Ir 5d": 14, "Al 3p": 6, "Ga 4p": 5, "the rest": 8}, "states_at_the_fermi_level_per_eV_per_atom_of_its_element": {"Ti 3d": 0.45, "Ni 3d": 0.46, "Ir 5d": 0.18, "Ga 4s": 0.007, "Ga 4p": 0.12, "Al 3p": 0.16}}, "ground_state": {"method": "r²SCAN", "program": "our DFT code", "energy_above_hull_meV_per_atom": 39, "magnetic_order": "none"}, "notes_on_the_results": {"notes": ["Within 1.5 eV of the Fermi level the density of states, per eV and atom and averaged over about 0.1 eV, is highest (1.53) at +1.40 eV. Within 1.5 eV of the Fermi level it is lowest (0.23) at +0.85 eV.", "The remaining notes are on the crystal's structure and ground state.", "The crystal's relaxation moved far from the starting structure."]}, "run_times": {"this_property": ["Our DFT code, r²SCAN single point with density of states (8 atoms, 405 k-points, 2,890-point k-mesh for the density of states): 30 s on 16 vCPUs (AMD EPYC)."]}}